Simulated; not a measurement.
{"series": "on several surfaces: first SiMe₃(NMe₂) binds at X–H and loses NMe₂ as HNMe₂; and in this step WF₆ displaces the grafted silyl group, which leaves with F", "what_changes": "the surface", "about": "These values are gathered from the members' own records, and the series may have further members that aren't given here. A pair of members is compared in the methods that have both. The methods disagree on it if two put it in opposite orders, each by more than any stated margin, and it's otherwise too close to tell if one is within that margin. Signs are counted likewise. A percentage is null where the mean size is within the margin. Agreement between methods doesn't show that they're right.", "quantities": [{"quantity": "the adsorption energy, in eV", "methods_and_checks": ["Plane-wave PAW DFT on slabs in the DFT code, with no zero-point terms. A learned potential proposed the structures, r²SCAN+rVV10 converged them, and any other method is a single point on those. This sort of step hasn't been checked against measurements. Where 17 of our saddles' energies from the gas were set against experiments, mostly for small molecules on silicon and metals, r²SCAN+rVV10 was off by 0.38 eV on average (70% of their mean size), and too low in 16. On the same structures the error was 0.30 eV (55%) in rev-vdW-DF2, 0.28 eV (51%) in RPBE. RPBE has no dispersion term, so can put a state that dispersion binds, as it does a large adsorbed molecule, far too high. The methods' agreement is therefore also counted without it."], "members": [{"member": "hydroxylated α-Al₂O₃(0001), with 15.3 bridging OH per nm²", "note": "Its own record lists a doubt.", "r²SCAN+rVV10": -0.44, "HSE06-D3(BJ)": -0.51, "rev-vdW-DF2": -0.33, "RPBE": 0.18}, {"member": "α-cristobalite SiO₂(101) with 4.9 single silanols per nm²", "note": "Its own record lists a doubt.", "r²SCAN+rVV10": -0.43, "HSE06-D3(BJ)": -0.45, "rev-vdW-DF2": -0.3, "RPBE": 0.29, "ωB97M-V": -0.4}], "agreement": {"margin": 0.03, "all methods but RPBE": {"on_each_member's_sign": {"agree": 2, "disagree": 0}, "on_each_pair's_order": {"agree": 0, "disagree": 0, "too_close_to_tell": 1}}, "all methods": {"on_each_member's_sign": {"agree": 0, "disagree": 2}, "on_each_pair's_order": {"agree": 0, "disagree": 0, "too_close_to_tell": 1}}, "HSE06-D3(BJ) against r²SCAN+rVV10": {"on_each_member's_sign": {"agree": 2, "disagree": 0}, "on_each_pair's_order": {"agree": 0, "disagree": 0, "too_close_to_tell": 1}, "mean_difference": -0.045, "mean_absolute_difference_as_percent_of_the_mean_size": 10.3, "mean_absolute_difference_in_changes_between_members_as_percent_of_their_mean_size": null}, "rev-vdW-DF2 against r²SCAN+rVV10": {"on_each_member's_sign": {"agree": 2, "disagree": 0}, "on_each_pair's_order": {"agree": 0, "disagree": 0, "too_close_to_tell": 1}, "mean_difference": 0.12, "mean_absolute_difference_as_percent_of_the_mean_size": 27.6, "mean_absolute_difference_in_changes_between_members_as_percent_of_their_mean_size": null}, "RPBE against r²SCAN+rVV10": {"on_each_member's_sign": {"agree": 0, "disagree": 2}, "on_each_pair's_order": {"agree": 0, "disagree": 0, "too_close_to_tell": 1}, "mean_difference": 0.67, "mean_absolute_difference_as_percent_of_the_mean_size": 154.0, "mean_absolute_difference_in_changes_between_members_as_percent_of_their_mean_size": null}}}, {"quantity": "the reaction energy, in eV", "methods_and_checks": ["Plane-wave PAW DFT on slabs in the DFT code, with no zero-point terms. A learned potential proposed the structures, r²SCAN+rVV10 converged them, and any other method is a single point on those. This sort of step hasn't been checked against measurements. Where 17 of our saddles' energies from the gas were set against experiments, mostly for small molecules on silicon and metals, r²SCAN+rVV10 was off by 0.38 eV on average (70% of their mean size), and too low in 16. On the same structures the error was 0.30 eV (55%) in rev-vdW-DF2, 0.28 eV (51%) in RPBE. RPBE has no dispersion term, so can put a state that dispersion binds, as it does a large adsorbed molecule, far too high. The methods' agreement is therefore also counted without it."], "members": [{"member": "hydroxylated α-Al₂O₃(0001), with 15.3 bridging OH per nm²", "note": "Its own record lists a doubt.", "r²SCAN+rVV10": -1.03, "HSE06-D3(BJ)": -1.11, "rev-vdW-DF2": -0.99, "RPBE": -1.3, "ωB97M-V": -0.99}, {"member": "α-cristobalite SiO₂(101) with 4.9 single silanols per nm²", "note": "Its own record lists a doubt.", "r²SCAN+rVV10": -0.25, "HSE06-D3(BJ)": -0.29, "rev-vdW-DF2": -0.19, "RPBE": -0.4, "ωB97M-V": -0.21}], "agreement": {"margin": 0.03, "all methods but RPBE": {"on_each_member's_sign": {"agree": 2, "disagree": 0}, "on_each_pair's_order": {"agree": 1, "disagree": 0}}, "all methods": {"on_each_member's_sign": {"agree": 2, "disagree": 0}, "on_each_pair's_order": {"agree": 1, "disagree": 0}}, "HSE06-D3(BJ) against r²SCAN+rVV10": {"on_each_member's_sign": {"agree": 2, "disagree": 0}, "on_each_pair's_order": {"agree": 1, "disagree": 0}, "mean_difference": -0.06, "mean_absolute_difference_as_percent_of_the_mean_size": 9.4, "mean_absolute_difference_in_changes_between_members_as_percent_of_their_mean_size": 5.1}, "rev-vdW-DF2 against r²SCAN+rVV10": {"on_each_member's_sign": {"agree": 2, "disagree": 0}, "on_each_pair's_order": {"agree": 1, "disagree": 0}, "mean_difference": 0.05, "mean_absolute_difference_as_percent_of_the_mean_size": 7.8, "mean_absolute_difference_in_changes_between_members_as_percent_of_their_mean_size": 2.6}, "ωB97M-V against r²SCAN+rVV10": {"on_each_member's_sign": {"agree": 2, "disagree": 0}, "on_each_pair's_order": {"agree": 1, "disagree": 0}, "mean_difference": 0.04, "mean_absolute_difference_as_percent_of_the_mean_size": 6.3, "mean_absolute_difference_in_changes_between_members_as_percent_of_their_mean_size": 0.0}, "RPBE against r²SCAN+rVV10": {"on_each_member's_sign": {"agree": 2, "disagree": 0}, "on_each_pair's_order": {"agree": 1, "disagree": 0}, "mean_difference": -0.21, "mean_absolute_difference_as_percent_of_the_mean_size": 32.8, "mean_absolute_difference_in_changes_between_members_as_percent_of_their_mean_size": 15.4}}}]}